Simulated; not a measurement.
{"formula": "Hg2P2O7·2H2O", "space_group": "P-1", "property": "orbital make-up of the electronic states", "method": {"name": "r²SCAN, with Löwdin's projections of the states", "program": "our DFT code", "known_error": "In our tests on 61 crystals, our DFT code and VASP agreed within 0.05 eV on a centre and 1 point on a share nine times in ten, but another choice of orbitals often changes a share by 10 to 60% of itself, and typically moves a centre by 0.1 eV, or by 0.3 for an early metal's d and 0.7 for a metal's p."}, "notes": ["Our DFT code projects the states on free atoms' orbitals, made orthogonal by Löwdin's method, and our own script averages over energy, so counts and shares are approximate.", "A shell's centre is the mean energy of the middle 80% of its filled states, over all its element's atoms, and its marks are the means around their 10% and 90% points. Its count includes its share of the bonds, so a formally empty shell has one too.", "What a shell has below the lowest energy that is counted, as in the 2s bands of N, O and F, is left out, so its count can be short.", "Energies are from the valence-band top, and states are counted down to −12 eV, or −17 for Hg 5d. A shell may have gaps between its marks, so its centre is a mean and needn't be a level. Weight in a distant band can pull a mark far out, and the centre too.", "The shares of the highest filled and the lowest empty state are means over any states that are degenerate with them. Those within 0.3 eV can differ, since a flatter band nearby can outweigh that state.", "These states are calculated without spin–orbit coupling, which would split Hg 5d.", "The remaining notes are on the crystal's structure and ground state.", "The gap in r²SCAN is typically 20 to 30% too narrow, by our tests."], "caution": "Some of these results are doubtful; see the notes after them.", "structure": {"cell": {"a": 6.949, "b": 7.444, "c": 7.968, "alpha": 84.65, "beta": 75.13, "gamma": 72.69}, "sites": [["Hg", "2i", 0.1938, 0.2275, 0.0246], ["Hg", "2i", 0.2571, 0.6398, 0.255], ["H", "2i", 0.1737, 0.279, 0.5143], ["H", "2i", 0.189, 0.1088, 0.6444], ["H", "2i", 0.2051, 0.0384, 0.3721], ["H", "2i", 0.4246, 0.9646, 0.2493], ["P", "2i", 0.2244, 0.5351, 0.6875], ["P", "2i", 0.3306, 0.7965, 0.86], ["O", "2i", 0.0072, 0.4321, 0.2269], ["O", "2i", 0.1171, 0.1725, 0.555], ["O", "2i", 0.1622, 0.7646, 0.018], ["O", "2i", 0.2718, 0.4866, 0.4975], ["O", "2i", 0.2746, 0.7331, 0.694], ["O", "2i", 0.2783, 0.9738, 0.2605], ["O", "2i", 0.3109, 0.0068, 0.8211], ["O", "2i", 0.3613, 0.3874, 0.7841], ["O", "2i", 0.4526, 0.315, 0.1316]], "relaxed_in": "r²SCAN", "starting_structure": "a measured one from the Crystallography Open Database"}, "values": {"filled_shells": {"Hg 5d": {"electrons_per_atom": 9.9, "centre_eV": -4.39, "lower_mark_eV": -5.9, "upper_mark_eV": -2.0}, "H 1s": {"electrons_per_atom": 0.4, "centre_eV": -6.92, "lower_mark_eV": -7.6, "upper_mark_eV": -4.1}, "P 3p": {"electrons_per_atom": 1.1, "centre_eV": -5.29, "lower_mark_eV": -8.7, "upper_mark_eV": -2.2}, "O 2p": {"electrons_per_atom": 5.0, "centre_eV": -3.24, "lower_mark_eV": -7.0, "upper_mark_eV": -0.7}}, "shares_within_0.3_eV_of_the_valence_band_top_percent": {"O 2p": 82, "Hg 5d": 15, "the rest": 3}, "shares_within_0.3_eV_of_the_conduction_band_bottom_percent": {"O 2p": 13, "H 1s": 4, "Hg 5d": 2, "P 3p": 1, "the rest": 80}, "shares_of_the_highest_filled_state_percent": {"O 2p": 85, "Hg 5d": 12, "the rest": 2}, "shares_of_the_lowest_empty_state_percent": {"O 2p": 10, "H 1s": 5, "Hg 5d": 3, "the rest": 82}}, "ground_state": {"method": "r²SCAN", "program": "our DFT code", "energy_above_hull_meV_per_atom": 5, "magnetic_order": "none"}, "notes_on_the_results": {"notes": ["The rest of the states lies in shells that aren't named, such as most elements' outer s, or in no orbital, as between the atoms. At the conduction-band bottom it is so large that the named shells are a poor description. Most metals' empty p shells aren't projected on, so their neighbours' counts and shares take in part of that weight."]}, "run_times": {"this_property": ["Our DFT code, r²SCAN single point with density of states (34 atoms, 4×4×4 k-mesh, 576-point k-mesh for the density of states): 1.9 min on 16 vCPUs (AMD EPYC)."]}}